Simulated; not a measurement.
{"formula": "CaY2CSb", "space_group": "P4/mmm", "property": "Bader charges", "method": {"name": "r²SCAN, with Bader's analysis of the density", "program": "our DFT code", "known_error": "In our tests on over 100 crystals, our DFT code's and VASP's mean charges of an element differed by 0.01 e in the median, and by about 0.3 e at most, in perchlorates, where our DFT code's match a calculation with all the electrons."}, "notes": ["A Bader charge is not an oxidation state: in a salt it's usually smaller, and in an alloy it also counts how the atoms share the space.", "Our own script averages the atoms' charges, and gives any maximum of the density on a bond between two like atoms of a non-metal or metalloid to those atoms.", "Electrons between the atoms, as in an electride, count as an atom's unless the density has a maximum there.", "The values leave out spin–orbit coupling."], "structure": {"cell": {"a": 4.871, "c": 4.951}, "sites": [["Ca", "1a", 0, 0, 0], ["Y", "2e", 0, 0.5, 0.5], ["C", "1b", 0, 0, 0.5], ["Sb", "1c", 0.5, 0.5, 0]], "relaxed_in": "r²SCAN", "starting_structure": "a calculated one from the Alexandria database"}, "values": {"mean_charges_e": {"Ca": 1.32, "Y": 1.59, "C": -2.36, "Sb": -2.15}, "mean_basin_volumes_Å3": {"Ca": 13.9, "Y": 17.4, "C": 20.6, "Sb": 48.1}}, "ground_state": {"method": "r²SCAN", "program": "our DFT code", "energy_above_hull_meV_per_atom": 87, "magnetic_order": "none"}, "run_times": {"this_property": ["Our DFT code, r²SCAN single point with Bader charges (5 atoms, 686 k-points): 9 s on 4 vCPUs (AMD EPYC)."]}}